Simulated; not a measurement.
{"formula": "HfTaC2", "space_group": "P4/mmm", "property": "optical response and colour of a metal", "method": {"name": "r²SCAN", "program": "dft", "known_error": "In our tests on 21 metals, its reflectance near 633 nm missed the measured one by 4 percentage points in the median, but by 19 to 28 in copper, TiN and AuAl₂, and in an earlier test by 38 in VN."}, "notes": ["The spectrum is that of independent particles, without local fields or spin–orbit coupling. The free electrons' damping isn't calculated, but taken as 0.1 eV. The transitions between bands are smeared by 0.1 eV, and their lifetimes, which would smooth peaks and dips, are left out.", "A reflectance is a flat surface's at normal incidence, and the colour is that of its mirror reflection in daylight. They and ε are means over polarisations. The film is free-standing and has that mean ε, and the sunlight is AM1.5G. The sphere is far smaller than the wavelength, and a value for a range is a mean over photon energy. The dip is the lowest clear local minimum from 390 to 750 nm, and its place is only rough.", "The lowest plasmon is taken as the first energy at which ε₁ rises through zero with an ε₂ under 2, or under 5 if that zero is sharp. The strongest peak of energy loss can lie far higher. Over 8 eV ε₁ often grazes zero, so the plasmon can be many eV wide, and another zero could have counted. Its energy hasn't been tested against measurement."], "values": {"unscreened_plasma_energy_of_free_electrons_eV": 6.72, "least_unscreened_plasma_energy_over_polarisations_eV": 6.58, "polarisation_of_plasmon_and_onset": "none, as they are those of the mean ε", "lowest_plasmon_eV": 22.47, "interband_onset_eV": null, "reflectance_percent": {"450 nm": 31, "550 nm": 26, "633 nm": 30, "650 nm": 34}, "permittivity_at_633_nm": {"ε1": 0.41, "ε2": 5.3}, "dip_in_reflectance": {"wavelength_nm": 550, "reflectance_percent": 26}, "interband_ε2": {"0.5 eV": 12, "0.75 eV": 10, "1 eV": 7.1, "1.25 eV": 5.8, "1.5 eV": 4.9, "2 eV": 4.8, "3 eV": 8.3, "5 eV": 11}, "colour_CIELAB": {"L*": 59, "a*": 6, "b*": -6, "C*": 8}, "sunlight_absorbed_by_an_opaque_piece_percent": 44, "daylight_through_a_10_nm_film_percent": 57, "width_of_hyperbolic_range_eV": 0.0, "absorption_of_a_small_sphere_in_water_um2_per_um3": {"400 to 700 nm": 17, "700 to 1350 nm": 11}, "mean_interband_ε2_from_800_to_2500_nm": 7.9}, "structure": {"cell": {"a": 3.216, "c": 4.529}, "sites": [["Hf", "1a", 0, 0, 0], ["Ta", "1d", 0.5, 0.5, 0.5], ["C", "1b", 0, 0, 0.5], ["C", "1c", 0.5, 0.5, 0]], "relaxed_in": "r²SCAN", "starting_structure": "a calculated one from the Open Quantum Materials Database"}, "ground_state": {"method": "r²SCAN", "program": "dft", "energy_above_hull_meV_per_atom": 27, "magnetic_order": "none"}, "notes_on_the_results": {"notes": ["The free electrons' plasma energy is 6.72 eV (6.6 across c and 7.0 along c). The mean ε₁ first rises through zero at 1.93 eV, but with an ε₂ of 5.3 that is too damped to count as a plasmon. The lowest zero that is sharp, or has little loss, is the plasmon at 22.47 eV.", "Up to 8 eV, the mean ε₂ of the transitions between bands has a local peak of 14 at 4.6 eV. It is already over 1 at 0.3 eV, the lowest energy that is looked at, so no onset is given. A clear window, in which it stays under 1 just above the plasmon, is looked for only where the plasmon lies under 5 eV.", "At 633 nm, by axis, ε is 0.71 + 5.6i across c and −0.19 + 4.6i along c.", "Between 0.5 and 5 eV, a small sphere of it in water absorbs with its most prominent peak at 1.77 eV, where its cross-section for each volume is 34 μm² per μm³ and ε is −3.6 + 4.7i for the polarisation that absorbs most. The sphere's plasmon needs ε₁ near −3.5 and a small ε₂.", "From 5.34 eV to 6.22 eV, ε₁ is negative for one polarisation and positive for another, and that is the widest of several such stretches. But to count as hyperbolic it has to be larger in size than ε₂ in both, and no such range is 0.05 eV wide. Within that stretch it comes nearest at 5.44 eV, where ε is 2.6 + 10i across c and −0.87 + 12i along c.", "The remaining notes are on the crystal's structure and ground state.", "The crystal lies 27 meV per atom above another structure of this formula, one from the Materials Project in space group R-3m."]}, "run_times": {"this_property": ["r²SCAN single point with independent-particle optics (4 atoms, 1,210 k-points, 26 empty bands): 5.5 min on 4 vCPUs (AMD EPYC)."]}}